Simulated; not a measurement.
{"formula": "Fr2NaCeI6", "space_group": "Fm-3m", "property": "Bader charges", "method": {"name": "r²SCAN+U (U = 1 eV on Ce), with Bader's analysis of the density", "program": "our DFT code", "known_error": "In our tests on over 100 crystals, our DFT code's and VASP's mean charges of an element differed by 0.01 e in the median, and by about 0.3 e at most, in perchlorates, where our DFT code's match a calculation with all the electrons."}, "notes": ["A Bader charge is not an oxidation state: in a salt it's usually smaller, and in an alloy it also counts how the atoms share the space.", "Our own script averages the atoms' charges, and gives any maximum of the density on a bond between two like atoms of a non-metal or metalloid to those atoms.", "The values leave out spin–orbit coupling.", "The remaining notes are on the crystal's structure and ground state.", "Nearly all the compounds of Fr from which the hull is built are copies of like elements' compounds, so a missing competing phase is likelier than usual.", "In our tests on UO₂, CeO₂ and CeF₃, the gap in r²SCAN+U was about 1 to 3 eV too narrow (against the measured gaps in Chen and Kaltsoyannis, J. Phys. Chem. C 126, 11426, 2022; Lukens et al., Chemical Science, 2023; and Itoh et al., Journal of Luminescence, 2009).", "r²SCAN+U can choose the wrong magnetic order, or give one to a crystal that really has none."], "caution": "The crystal's structure or ground state is in some doubt; see the notes after the results.", "values": {"mean_charges_e": {"Fr": 0.88, "Na": 0.87, "Ce": 1.86, "I": -0.75}, "mean_basin_volumes_Å3": {"Fr": 51.3, "Na": 9.8, "Ce": 21.9, "I": 57.7}}, "structure": {"cell": {"a": 12.496}, "sites": [["Fr", "8c", 0.25, 0.25, 0.25], ["Na", "4a", 0, 0, 0], ["Ce", "4b", 0.5, 0.5, 0.5], ["I", "24e", 0.2501, 0, 0]], "relaxed_in": "r²SCAN+U (U = 1 eV on Ce)", "starting_structure": "a guess, made by putting other elements into another crystal's structure, with its cell estimated from like compounds, by learned potentials and a fit to DFT's volumes"}, "ground_state": {"method": "r²SCAN+U", "program": "our DFT code", "energy_above_hull_meV_per_atom": 0, "magnetic_order": "ferromagnetic", "kind_of_order_is_decided_in_this_method": false}, "notes_on_the_results": {"notes": ["The remaining notes are on the crystal's structure and ground state.", "The magnetic order is undecided, since the lowest states are too close to rank with confidence. The spins lie 8.8 Å or more apart and hardly couple, so they would be paramagnetic at all but the lowest temperatures."]}, "run_times": {"this_property": ["Our DFT code, r²SCAN+U single point with Bader charges (10 atoms, 108 k-points, spin-polarised): 92 s on 4 vCPUs (Intel Xeon)."]}}